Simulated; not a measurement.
{"formula": "HfTiRh4Zn2", "space_group": "P4/mmm", "property": "Bader charges", "method": {"name": "r²SCAN, with Bader's analysis of the density", "program": "our DFT code", "known_error": "In our tests on over 100 crystals, our DFT code's and VASP's mean charges of an element differed by 0.01 e in the median, and by about 0.3 e at most, in perchlorates, where our DFT code's match a calculation with all the electrons."}, "notes": ["Sites are numbered by element in the order of the structure's list, and are given only where an element's atoms differ by 0.05 e or more.", "A Bader charge is not an oxidation state: in a salt it's usually smaller, and in an alloy it also counts how the atoms share the space.", "Our own script averages the atoms' charges, and gives any maximum of the density on a bond between two like atoms of a non-metal or metalloid to those atoms.", "Electrons between the atoms, as in an electride, count as an atom's unless the density has a maximum there.", "The values leave out spin–orbit coupling."], "structure": {"cell": {"a": 4.334, "c": 6.154}, "sites": [["Hf", "1a", 0, 0, 0], ["Ti", "1d", 0.5, 0.5, 0.5], ["Rh", "4i", 0, 0.5, 0.2584], ["Zn", "1b", 0, 0, 0.5], ["Zn", "1c", 0.5, 0.5, 0]], "relaxed_in": "r²SCAN", "starting_structure": "a calculated one from the Open Quantum Materials Database"}, "values": {"mean_charges_e": {"Hf": 1.73, "Ti": 1.55, "Rh": -0.95, "Zn": 0.27}, "charges_of_unlike_sites_e": {"Zn1": 0.3, "Zn2": 0.24}, "mean_basin_volumes_Å3": {"Hf": 11.9, "Ti": 9.1, "Rh": 17.9, "Zn": 11.5}}, "ground_state": {"method": "r²SCAN", "program": "our DFT code", "energy_above_hull_meV_per_atom": 5, "magnetic_order": "none"}, "run_times": {"this_property": ["Our DFT code, r²SCAN single point with Bader charges (8 atoms, 768 k-points): 29 s on 4 vCPUs (AMD EPYC)."]}}